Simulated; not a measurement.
{"material": "P-3m1 PtSe₂(0001) on Cc Cu₂GeS₃(010)", "family": "metals on semiconductors and insulators", "design": {"substrate": "Cu2GeS3", "film": "PtSe2", "fit": 1}, "method": "One abrupt interface between two stoichiometric slabs in vacuum, at 0 K, with the film strained to the substrate. Indices are on the axes of each space group's standard setting. Each crystal was relaxed beforehand in r²SCAN+rVV10 in VASP. The learned potential PET-MAD ranked its faces and endings, and with D3 chose the arrangement, and but for magnetic metals and some other magnets set the film's thinning and inner displacements and each slab's far face, which DFT holds as they are. r²SCAN+rVV10 in our DFT code (PAW, 480 eV, dipole correction) relaxed up to 6 Å on each side of the interface, and the same atoms of each slab alone, for up to three pairs of endings. The values are those of the pair with the highest work of separation less the cost of its two cuts, which is the potential's less what the bare slabs gain in DFT. Band edges are those of the unstrained bulk crystals in HSE06, plus any spin–orbit shift from r²SCAN in VASP, lined up by the atoms' potentials in each slab's middle, and followed to the interface along any field there.", "check_against_measurements": {"summary": "The barriers were compared with published measurements on 249 pairs, whatever face was measured and with a pair's two barriers related by its measured gap, and were 0.45 eV off for electrons and 0.53 for holes (root mean square), with the largest misses on wide gaps. Their differences between two substrates under one metal beat predicting none, though for electrons only narrowly without the gaps of over 5 eV, but those between two metals on one substrate didn't: they were 0.44 eV off against 0.38, though 70% of those measured at 0.2 eV or more had the right sign. The works were compared with those of 62 pairs, mostly from liquid drops on ceramics or glass and then raised by 28% (the median by which the solid metals' calculated surface energies exceed their liquids' measured surface tensions), and were 0.76 J/m² too high on average, most of all on nitrides, SiC and diamond, and their differences were worse than predicting none (1.04 against 0.54 J/m²). The dipole is unchecked. Where two metals' barriers were calculated to differ by 0.65 eV or more, the measured difference was typically a third of that, so a ranking of metals is the calculation's, and may not hold in real contacts. The 25 electron barriers that were calculated at 0.6 eV or less, with 1.5 eV or more for holes, were 0.5 eV too low on average. About a fifth of the library was added after this comparison: most of its magnets, ordered alloys and semimetals, every crystal of over 24 atoms, and those with Pr, Nd or a noble gas. Eleven electron barriers with those metals, seven of them Cr's, were then 0.77 eV off, or 0.43 without Cr on BN, which was 2.2 eV too low. Three more were stopped unfinished.", "properties": {"electron barrier": {"bar": "missed, with an error in a change of substrate of 0.63 eV, against a bar of 0.40 and 1.31 for predicting no change", "least_change_taken_as_resolved": "0.65 eV"}, "hole barrier": {"bar": "missed, with an error in a change of substrate of 0.80 eV, against a bar of 0.40 and 1.71 for predicting no change", "least_change_taken_as_resolved": "0.8 eV"}}, "failed": {"a barrier's change between two metals on one substrate": "an error of 0.44 eV, against a bar of 0.40 and 0.38 for predicting no change", "work of separation": "an error in a change of 1.04 J/m², against a bar of 0.45 and 0.54 for predicting no change"}}, "known_limit": "Against measurements of liquid metals on crystals with a gap, this method's works of separation did worse than predicting no change. They are those of ideal, clean faces, and can be many times the measured ones, above all on diamond, SiC and nitrides. Our DFT code often warns that a k-mesh, which is shifted off Γ, lacks the crystal's symmetry. For 107 bulk crystals with that warning, the HSE06 gaps were within 0.1 eV of VASP's. Its effect on the slabs is untested.", "warnings": ["Nothing tests how far the two crystals would react in time, or whether this interface could be grown. Other faces, endings or oxygen contents can give very different values."], "caution": "Some of these results are doubtful; see the notes after them.", "substrate": {"formula": "Cu2GeS3", "space_group": "Cc", "lattice_lengths_A": [6.401, 11.17, 6.419], "face": "(010)", "cells_in_the_ending": 1, "outer_planes_before_relaxing": "CuGeS₂, Cu₂S₂ at 1.9 Å", "on_the_relaxed_bare_face": "each element's outermost atom lies at a depth of 0.0 Å for S, 0.7 Å for Ge and 0.8 Å for Cu", "hse06_gap_eV": 1.23, "r2scan_rvv10_gap_without_spin_orbit_coupling_eV": 0.46, "spin_orbit_coupling_included": true, "bare_ionisation_energy_eV": 5.76, "bare_electron_affinity_eV": 4.53}, "film": {"formula": "PtSe2", "space_group": "P-3m1", "lattice_lengths_A": [3.73, 3.73, 5.346], "face": "(0001)", "cells_in_the_ending": 1, "outer_planes_before_relaxing": "Se, Pt at 1.3 Å, Se at 2.6 Å", "on_the_relaxed_bare_face": "each element's outermost atom lies at a depth of 0.0 Å for Se and 1.3 Å for Pt", "note": "The lattice lengths are the unstrained crystal's, and the bare levels the strained film's.", "bare_work_function_eV": 4.94}, "fit": "10 cells of PtSe₂(0001) on 3 of Cu₂GeS₃(010), with [1-100] along [100], in 116.5 Å² and 234 atoms; the film is strained by −0.9% and −2.5% in the plane and +2.8% along its normal", "values": {"electron_barrier_eV": 0.41, "hole_barrier_eV": 0.82, "work_of_separation_J_per_m2": 0.24, "shortest_distance_across_A": 3.2, "interface_dipole_eV": -0.0}, "standard_errors": {"electron_barrier_eV": 0.25, "hole_barrier_eV": 0.25, "interface_dipole_eV": 0.25}, "definitions": {"electron_barrier_eV": "The substrate's conduction edge less the Fermi level.", "hole_barrier_eV": "The Fermi level less the substrate's valence edge.", "work_of_separation_J_per_m2": "The energy to part the interface into two relaxed slabs, with the film still strained.", "shortest_distance_across_A": "The shortest distance between an atom of the substrate and one of the film.", "interface_dipole_eV": "How far joining raises the film's levels against the substrate's, from where a common vacuum level puts them.", "standard_errors": "Rough allowances for tied endings, a field in a slab, charge in r²SCAN's bands or a semimetal's gap on the k-mesh. They aren't statistical, and leave out the method's own error."}, "search": ["the learned potential PET-MAD, with D3's dispersion, relaxed 32 placings, and has a work of separation of 0.29 J/m² for this one", "Cu₂GeS₃ ends, before relaxing and in one cell of its face, in CuGeS₂, Cu₂S₂ at 1.9 Å", "PtSe₂ ends, before relaxing and in one cell of its face, in Se, Pt at 1.3 Å, Se at 2.6 Å"], "other_endings": [], "bonding": "shortest distance across 3.20 Å (Se–S, the film's atom first); contacts within 1.17 times their covalent radii and 0.7 Å of both atoms' shortest: none", "structure": {"cell_A": [[6.401, 0.0, 0.0], [-0.113, 18.202, 0.0], [0.0, 0.0, 50.4]], "symbols": "S S Cu Ge S Cu Cu S Ge Cu S S S S Cu Ge S Cu Cu S Ge Cu S S S S Cu Ge S Cu Cu S Ge Cu S S S S Cu Ge S Cu Cu S Ge Cu S S S S Cu Ge S Cu Cu S Ge Cu S S S S Cu Ge S Cu Cu S Ge Cu S S S S Cu Ge S Cu Cu S Ge Cu S S S S Cu Ge S Cu Cu S Ge Cu S S S S Cu Ge S Cu Cu S Ge Cu S S S S Cu Ge S Cu Cu S Ge Cu S S S S Cu Ge S Cu Cu S Ge Cu S S S S Cu Ge S Cu Cu S Ge Cu S S Se Pt Se Se Pt Se Se Pt Se Se Pt Se Se Pt Se Se Pt Se Se Pt Se Se Pt Se Se Pt Se Se Pt Se Se Pt Se Se Pt Se Se Pt Se Se Pt Se Se Pt Se Se Pt Se Se Pt Se Se Pt Se Se Pt Se Se Pt Se Se Pt Se Se Pt Se Se Pt Se Se Pt Se Se Pt Se Se Pt Se Se Pt Se Se Pt Se Se Pt Se Se Pt Se", "substrate_atoms": 144, "positions_from_the_learned_potential_A": [[4.35, 5.29, 6.58], [0.08, 2.34, 6.67], [2.52, 6.31, 7.37], [4.62, 3.26, 7.26], [3.25, 2.24, 8.63], [5.27, 6.01, 8.57], [1.08, 2.99, 8.65], [1.06, 5.29, 8.72], [2.18, 5.94, 10.5], [4.25, 3.04, 10.53], [4.3, 5.33, 10.53], [0.01, 2.22, 10.54], [1.05, 5.26, 12.4], [3.25, 2.28, 12.42], [5.3, 6.07, 12.42], [1.14, 2.92, 12.45], [0.02, 2.26, 14.24], [2.13, 6.07, 14.24], [4.28, 3.03, 14.29], [4.27, 5.3, 14.3], [5.39, 5.95, 16.08], [1.05, 3.03, 16.11], [1.1, 5.31, 16.12], [3.2, 2.22, 16.14], [4.25, 5.26, 17.98], [0.05, 2.28, 18.0], [2.1, 6.07, 18.01], [4.34, 2.92, 18.04], [3.22, 2.26, 19.82], [5.33, 6.07, 19.83], [1.08, 3.03, 19.87], [1.07, 5.3, 19.88], [2.19, 5.95, 21.67], [4.25, 3.03, 21.69], [4.3, 5.31, 21.7], [-0.0, 2.22, 21.72], [1.04, 5.26, 23.57], [3.24, 2.28, 23.58], [5.27, 6.04, 23.63], [1.12, 2.92, 23.62], [6.37, 2.27, 25.38], [2.14, 6.04, 25.43], [4.2, 3.03, 25.5], [4.28, 5.29, 25.54], [5.45, 6.17, 27.23], [1.37, 3.29, 26.78], [1.11, 5.41, 27.36], [3.22, 2.25, 27.42], [0.04, 11.36, 6.58], [2.18, 8.4, 6.67], [4.62, 12.37, 7.37], [0.31, 9.33, 7.26], [5.35, 8.31, 8.63], [0.96, 12.07, 8.57], [3.18, 9.05, 8.65], [3.16, 11.35, 8.72], [4.27, 12.01, 10.5], [-0.05, 9.11, 10.53], [-0.01, 11.39, 10.53], [2.11, 8.29, 10.54], [3.14, 11.33, 12.4], [5.35, 8.34, 12.42], [0.99, 12.13, 12.42], [3.23, 8.98, 12.45], [2.12, 8.33, 14.24], [4.22, 12.13, 14.24], [-0.02, 9.1, 14.29], [-0.03, 11.36, 14.3], [1.08, 12.02, 16.08], [3.14, 9.1, 16.11], [3.19, 11.38, 16.12], [5.3, 8.29, 16.14], [-0.06, 11.33, 17.98], [2.15, 8.34, 18.0], [4.19, 12.13, 18.01], [0.03, 8.98, 18.04], [5.32, 8.33, 19.82], [1.02, 12.13, 19.83], [3.18, 9.1, 19.87], [3.17, 11.36, 19.88], [4.28, 12.02, 21.67], [-0.06, 9.1, 21.69], [-0.01, 11.38, 21.7], [2.1, 8.29, 21.72], [3.17, 11.33, 23.58], [5.35, 8.33, 23.56], [0.99, 12.11, 23.62], [3.24, 8.98, 23.62], [2.11, 8.32, 25.39], [4.3, 12.09, 25.45], [-0.04, 9.09, 25.44], [0.03, 11.35, 25.54], [1.24, 12.18, 27.23], [3.53, 9.32, 26.79], [3.3, 11.44, 27.39], [5.44, 8.35, 27.37], [2.14, 17.43, 6.58], [4.27, 14.47, 6.67], [0.43, 0.24, 7.37], [2.41, 15.39, 7.26], [1.04, 14.38, 8.63], [3.06, 18.14, 8.57], [5.27, 15.12, 8.65], [5.25, 17.42, 8.72], [-0.03, 18.07, 10.5], [2.04, 15.18, 10.53], [2.09, 17.46, 10.53], [4.2, 14.35, 10.54], [5.24, 17.39, 12.4], [1.04, 14.41, 12.42], [3.09, 18.2, 12.42], [5.33, 15.05, 12.45], [4.21, 14.4, 14.24], [-0.08, 18.2, 14.24], [2.07, 15.17, 14.29], [2.06, 17.43, 14.3], [3.18, 18.09, 16.08], [5.24, 15.17, 16.11], [5.29, 17.45, 16.12], [0.99, 14.36, 16.14], [2.04, 17.39, 17.98], [4.24, 14.41, 18.0], [-0.11, 18.2, 18.01], [2.13, 15.05, 18.04], [1.01, 14.4, 19.82], [3.12, 18.2, 19.83], [5.27, 15.17, 19.87], [5.26, 17.43, 19.88], [-0.02, 18.09, 21.67], [2.04, 15.17, 21.69], [2.09, 17.45, 21.7], [4.19, 14.36, 21.72], [5.24, 17.38, 23.56], [1.04, 14.39, 23.57], [3.2, 0.0, 23.59], [5.33, 15.03, 23.62], [4.21, 14.38, 25.39], [-0.07, 18.19, 25.41], [2.04, 15.09, 25.48], [2.06, 17.38, 25.47], [3.5, 0.17, 26.9], [5.64, 15.37, 26.8], [5.33, 17.52, 27.36], [1.11, 14.37, 27.41], [0.41, 2.38, 43.82], [5.74, 0.55, 42.48], [1.46, 0.55, 41.16], [0.35, 2.36, 38.41], [5.68, 0.53, 37.07], [1.41, 0.53, 35.72], [0.33, 2.4, 33.01], [5.65, 0.5, 31.8], [1.37, 0.47, 30.44], [0.38, 6.02, 43.82], [5.72, 4.19, 42.48], [1.44, 4.19, 41.16], [0.32, 6.0, 38.41], [5.66, 4.17, 37.07], [1.38, 4.17, 35.72], [0.34, 6.03, 32.81], [5.67, 4.14, 31.57], [1.39, 4.02, 30.26], [3.6, 4.2, 43.82], [2.53, 2.37, 42.48], [4.65, 2.37, 41.16], [3.54, 4.18, 38.41], [2.47, 2.35, 37.07], [4.6, 2.35, 35.72], [3.53, 4.23, 32.9], [2.46, 2.32, 31.71], [4.6, 2.25, 30.38], [0.36, 9.66, 43.82], [5.7, 7.83, 42.48], [1.42, 7.83, 41.16], [0.3, 9.64, 38.41], [5.64, 7.81, 37.07], [1.36, 7.81, 35.72], [0.23, 9.59, 32.8], [5.61, 7.8, 31.42], [1.34, 7.78, 30.08], [3.57, 7.84, 43.82], [2.51, 6.01, 42.48], [4.63, 6.01, 41.16], [3.51, 7.82, 38.41], [2.45, 5.99, 37.07], [4.57, 5.99, 35.72], [3.48, 7.81, 32.75], [2.43, 5.97, 31.44], [4.59, 5.9, 30.1], [0.34, 13.3, 43.82], [5.67, 11.47, 42.48], [1.39, 11.47, 41.16], [0.28, 13.28, 38.41], [5.61, 11.45, 37.07], [1.34, 11.45, 35.72], [0.22, 13.19, 32.97], [5.52, 11.45, 31.54], [1.21, 11.5, 30.18], [3.55, 11.48, 43.82], [2.48, 9.65, 42.48], [4.61, 9.65, 41.16], [3.49, 11.46, 38.41], [2.43, 9.63, 37.07], [4.55, 9.63, 35.72], [3.4, 11.4, 32.86], [2.35, 9.62, 31.45], [4.48, 9.65, 30.15], [0.32, 16.94, 43.82], [5.65, 15.11, 42.48], [1.37, 15.11, 41.16], [0.26, 16.92, 38.41], [5.59, 15.09, 37.07], [1.32, 15.09, 35.72], [0.18, 16.88, 33.15], [5.51, 15.07, 31.78], [1.22, 15.18, 30.45], [3.53, 15.12, 43.82], [2.46, 13.29, 42.48], [4.58, 13.29, 41.16], [3.47, 15.1, 38.41], [2.4, 13.27, 37.07], [4.53, 13.27, 35.72], [3.37, 15.0, 33.07], [2.31, 13.27, 31.61], [4.45, 13.35, 30.29], [3.62, 0.56, 43.82], [2.44, 16.93, 42.48], [4.56, 16.93, 41.16], [3.56, 0.54, 38.41], [2.38, 16.91, 37.07], [4.51, 16.91, 35.72], [3.54, 0.55, 33.13], [2.32, 16.9, 31.86], [4.41, 16.9, 30.51]], "relaxed_positions_A": [[4.35, 5.29, 6.58], [0.08, 2.34, 6.67], [2.52, 6.31, 7.37], [4.62, 3.26, 7.26], [3.25, 2.24, 8.63], [5.27, 6.01, 8.57], [1.08, 2.99, 8.65], [1.06, 5.29, 8.72], [2.18, 5.94, 10.5], [4.25, 3.04, 10.53], [4.3, 5.33, 10.53], [0.01, 2.22, 10.54], [1.05, 5.26, 12.4], [3.25, 2.28, 12.42], [5.3, 6.07, 12.42], [1.14, 2.92, 12.45], [0.02, 2.26, 14.24], [2.13, 6.07, 14.24], [4.28, 3.03, 14.29], [4.27, 5.3, 14.3], [5.39, 5.95, 16.08], [1.05, 3.03, 16.11], [1.1, 5.31, 16.12], [3.2, 2.22, 16.14], [4.25, 5.26, 17.98], [0.05, 2.28, 18.0], [2.1, 6.07, 18.01], [4.34, 2.92, 18.04], [3.22, 2.26, 19.82], [5.33, 6.07, 19.83], [1.08, 3.03, 19.87], [1.07, 5.3, 19.88], [2.19, 5.95, 21.67], [4.25, 3.03, 21.69], [4.3, 5.31, 21.7], [-0.0, 2.22, 21.72], [1.05, 5.26, 23.57], [3.24, 2.29, 23.58], [5.28, 6.06, 23.61], [1.13, 2.92, 23.61], [6.38, 2.27, 25.38], [2.15, 6.04, 25.45], [4.21, 3.0, 25.54], [4.28, 5.28, 25.51], [5.52, 6.22, 27.08], [1.38, 3.29, 26.79], [1.13, 5.41, 27.38], [3.22, 2.27, 27.45], [0.04, 11.36, 6.58], [2.18, 8.4, 6.67], [4.62, 12.37, 7.37], [0.31, 9.33, 7.26], [5.35, 8.31, 8.63], [0.96, 12.07, 8.57], [3.18, 9.05, 8.65], [3.16, 11.35, 8.72], [4.27, 12.01, 10.5], [-0.05, 9.11, 10.53], [-0.01, 11.39, 10.53], [2.11, 8.29, 10.54], [3.14, 11.33, 12.4], [5.35, 8.34, 12.42], [0.99, 12.13, 12.42], [3.23, 8.98, 12.45], [2.12, 8.33, 14.24], [4.22, 12.13, 14.24], [-0.02, 9.1, 14.29], [-0.03, 11.36, 14.3], [1.08, 12.02, 16.08], [3.14, 9.1, 16.11], [3.19, 11.38, 16.12], [5.3, 8.29, 16.14], [-0.06, 11.33, 17.98], [2.15, 8.34, 18.0], [4.19, 12.13, 18.01], [0.03, 8.98, 18.04], [5.32, 8.33, 19.82], [1.02, 12.13, 19.83], [3.18, 9.1, 19.87], [3.17, 11.36, 19.88], [4.28, 12.02, 21.67], [-0.06, 9.1, 21.69], [-0.01, 11.38, 21.7], [2.1, 8.29, 21.72], [3.17, 11.32, 23.58], [5.35, 8.34, 23.57], [1.01, 12.14, 23.58], [3.24, 8.97, 23.61], [2.11, 8.32, 25.38], [4.28, 12.1, 25.47], [-0.04, 9.09, 25.47], [0.02, 11.35, 25.48], [1.33, 12.28, 26.98], [3.54, 9.33, 26.77], [3.29, 11.43, 27.4], [5.43, 8.37, 27.39], [2.14, 17.43, 6.58], [4.27, 14.47, 6.67], [0.43, 0.24, 7.37], [2.41, 15.39, 7.26], [1.04, 14.38, 8.63], [3.06, 18.14, 8.57], [5.27, 15.12, 8.65], [5.25, 17.42, 8.72], [-0.03, 18.07, 10.5], [2.04, 15.18, 10.53], [2.09, 17.46, 10.53], [4.2, 14.35, 10.54], [5.24, 17.39, 12.4], [1.04, 14.41, 12.42], [3.09, 18.2, 12.42], [5.33, 15.05, 12.45], [4.21, 14.4, 14.24], [-0.08, 18.2, 14.24], [2.07, 15.17, 14.29], [2.06, 17.43, 14.3], [3.18, 18.09, 16.08], [5.24, 15.17, 16.11], [5.29, 17.45, 16.12], [0.99, 14.36, 16.14], [2.04, 17.39, 17.98], [4.24, 14.41, 18.0], [-0.11, 18.2, 18.01], [2.13, 15.05, 18.04], [1.01, 14.4, 19.82], [3.12, 18.2, 19.83], [5.27, 15.17, 19.87], [5.26, 17.43, 19.88], [-0.02, 18.09, 21.67], [2.04, 15.17, 21.69], [2.09, 17.45, 21.7], [4.19, 14.36, 21.72], [5.25, 17.39, 23.56], [1.05, 14.41, 23.58], [3.2, 0.01, 23.59], [5.33, 15.04, 23.61], [4.22, 14.39, 25.4], [-0.07, 18.2, 25.44], [2.06, 15.12, 25.51], [2.07, 17.4, 25.46], [3.58, 0.24, 26.78], [5.65, 15.41, 26.8], [5.35, 17.53, 27.39], [1.11, 14.39, 27.44], [0.43, 2.4, 43.97], [5.77, 0.57, 42.62], [1.49, 0.57, 41.3], [0.37, 2.38, 38.55], [5.71, 0.55, 37.21], [1.43, 0.55, 35.87], [0.33, 2.43, 33.09], [5.66, 0.52, 31.89], [1.38, 0.48, 30.53], [0.41, 6.04, 43.97], [5.75, 4.21, 42.62], [1.47, 4.21, 41.3], [0.35, 6.02, 38.55], [5.69, 4.19, 37.21], [1.41, 4.19, 35.87], [0.35, 6.05, 32.83], [5.67, 4.16, 31.64], [1.4, 4.03, 30.32], [3.62, 4.22, 43.97], [2.56, 2.39, 42.62], [4.68, 2.39, 41.3], [3.56, 4.2, 38.55], [2.5, 2.37, 37.21], [4.62, 2.37, 35.87], [3.54, 4.26, 32.96], [2.47, 2.34, 31.79], [4.6, 2.26, 30.46], [0.39, 9.68, 43.97], [5.72, 7.85, 42.62], [1.44, 7.85, 41.3], [0.33, 9.66, 38.55], [5.66, 7.83, 37.21], [1.39, 7.83, 35.87], [0.26, 9.58, 32.84], [5.63, 7.81, 31.45], [1.37, 7.8, 30.12], [3.6, 7.86, 43.97], [2.53, 6.03, 42.62], [4.66, 6.03, 41.3], [3.54, 7.84, 38.55], [2.48, 6.01, 37.21], [4.6, 6.01, 35.87], [3.51, 7.82, 32.78], [2.45, 5.98, 31.49], [4.59, 5.91, 30.14], [0.37, 13.32, 43.97], [5.7, 11.5, 42.62], [1.42, 11.49, 41.3], [0.31, 13.3, 38.55], [5.64, 11.47, 37.21], [1.37, 11.47, 35.87], [0.24, 13.2, 33.05], [5.56, 11.46, 31.62], [1.25, 11.52, 30.26], [3.58, 11.5, 43.97], [2.51, 9.68, 42.62], [4.63, 9.67, 41.3], [3.52, 11.48, 38.55], [2.45, 9.65, 37.21], [4.58, 9.65, 35.87], [3.43, 11.4, 32.94], [2.39, 9.63, 31.51], [4.52, 9.69, 30.2], [0.34, 16.96, 43.97], [5.68, 15.14, 42.62], [1.4, 15.13, 41.3], [0.28, 16.94, 38.55], [5.62, 15.12, 37.21], [1.34, 15.11, 35.87], [0.2, 16.9, 33.24], [5.54, 15.09, 31.86], [1.25, 15.19, 30.53], [3.56, 15.14, 43.97], [2.49, 13.32, 42.62], [4.61, 13.31, 41.3], [3.49, 15.12, 38.55], [2.43, 13.29, 37.21], [4.55, 13.29, 35.87], [3.4, 15.01, 33.16], [2.35, 13.28, 31.7], [4.49, 13.36, 30.37], [3.65, 0.58, 43.97], [2.47, 16.96, 42.62], [4.59, 16.95, 41.3], [3.59, 0.56, 38.55], [2.41, 16.94, 37.21], [4.53, 16.93, 35.87], [3.54, 0.57, 33.22], [2.34, 16.91, 31.94], [4.43, 16.91, 30.58]], "largest_force_eV_per_A": 0.04}, "notes_on_the_results": {"warnings": ["PtSe₂ has few states at its Fermi level, which its faces, strain or doping can therefore move, and it's calculated without spin–orbit coupling. On this k-mesh its slab shows a gap of 0.49 eV, within which that level is unsure, and the standard errors allow half of it.", "The calculated cell of PtSe₂ differs in shape from its measured one by over 5%, so the fit and the strains may not be the real crystal's."]}, "run_times": ["structure search with the learned potential PET-MAD and D3 (234 atoms): 302 s on 16 vCPUs (AMD EPYC).", "r²SCAN+rVV10 potentials and edges of a bulk crystal in our DFT code (12 atoms): 20 s on 16 vCPUs (AMD EPYC).", "HSE06 band edges of a bulk crystal in our DFT code (12 atoms): 51 s on 16 vCPUs (AMD EPYC).", "r²SCAN+rVV10 relaxation of a slab in our DFT code (234 atoms): 847 s on 60 vCPUs (Intel Xeon).", "r²SCAN+rVV10 single point of a slab in our DFT code (234 atoms): 691 s on 60 vCPUs (Intel Xeon).", "r²SCAN+rVV10 relaxation of a slab in our DFT code, 2 runs (90 to 144 atoms): 119 to 324 s each on 16 vCPUs (Intel Xeon).", "r²SCAN+rVV10 single point of a slab in our DFT code, 2 runs (90 to 144 atoms): 174 to 321 s each on 16 vCPUs (Intel Xeon)."]}